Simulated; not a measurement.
{"formula": "La2Cu(SeO3)4", "space_group": "P2_1/c", "property": "lattice thermal conductivity", "of": {"temperature_K": 300}, "method": {"name": "the phonons' Boltzmann equation with three-phonon, four-phonon and isotope scattering but none by spins, and wave-like tunnelling between branches, on forces from r²SCAN", "program": "The DFT code, phono3py 4.13 and FourPhonon 1.3, with our own scripts for the force constants", "known_error": "In our tests near 300 K, some in PBEsol, crystals that were too anharmonic for this method or had imaginary modes came out at 0.3 to 4 times the measured value."}, "notes": ["The crystal is taken as perfectly ordered, and any mixing of its elements on one kind of site, as in a solid solution, would usually lower the conductivity, and greatly if their masses differ widely.", "The forces are those of the antiferromagnetic state that was calculated, at 0 K. Heat that the spins carry is left out, and so is their scattering of phonons. That scattering would lower the lattice's part, above all where the spins are disordered. In our test at 300 K, MnF₂, MnO and MnTe, and NiO and Fe₂O₃ with a U, came out at 0.7 to 1.4 times their measured conductivities, but Cr₂O₃ at 3.4 times.", "An element's sites are numbered in the order in which the structure lists them.", "Wavevectors q are in the reciprocal axes of the conventional cell.", "The remaining notes are on the crystal's structure and ground state.", "r²SCAN can choose the wrong magnetic order, or give one to a crystal that really has none."], "caution": "Some of these results are doubtful; see the notes after them.", "values": {"conductivity_W_per_m_K": null}, "structure": {"cell": {"a": 10.627, "b": 7.147, "c": 8.433, "beta": 110.67}, "sites": [["La", "4e", 0.4158, 0.1684, 0.2631], ["Cu", "2a", 0, 0, 0], ["Se", "4e", 0.1275, 0.171, 0.3711], ["Se", "4e", 0.311, 0.6805, 0.368], ["O", "4e", 0.056, 0.1129, 0.8303], ["O", "4e", 0.1433, 0.1281, 0.1768], ["O", "4e", 0.2934, 0.2168, 0.4696], ["O", "4e", 0.3471, 0.6152, 0.571], ["O", "4e", 0.3805, 0.5137, 0.2797], ["O", "4e", 0.4384, 0.6555, 0.9069]], "relaxed_in": "r²SCAN", "starting_structure": "a calculated one from the Materials Project"}, "ground_state": {"method": "r²SCAN", "program": "dft", "energy_above_hull_meV_per_atom": 0, "magnetic_order": "antiferromagnetic"}, "notes_on_the_results": {"notes": ["The conductivity isn't settled, since at 300 K the calculated widths of its phonons are on average 10.5% of their frequencies, and we trust this perturbation theory only up to 8%. Without four-phonon scattering, whose calculated rates are unsure once they are so high, the mean width would be 4.1%. The fitted force constants give no imaginary phonon.", "The solution itself came to 0.73 W/(m K), as a mean over directions. That and the figures below may be far off, and count as no values. In our tests, crystals that were too anharmonic mostly came out at 0.4 to 0.9 times their measured conductivities, but CuI at 4 times. The force constants were fitted to the forces in 70 randomly displaced supercells, with Born charges found by perturbation theory with PBEsol+U, on the crystal as relaxed in that, with a U of 7 eV on Cu.", "By direction, the solution came to 0.59 W/(m K) along a, 0.73 along b and 0.86 along c.", "The heat capacity is 2.03 MJ/(m³ K). In displacements as large as classical thermal motion's, the cubic forces are 16% of the harmonic ones. The strongest bonds set that figure, which says little of a loosely held atom. Over all the modes, most of which carry little heat, the phonons' widths are on average 10.5% of their frequencies, and would be 4.1% without four-phonon scattering. Four-phonon collisions make 37% of the scattering of those that carry the heat.", "Half of the heat is carried by phonons below 67 cm⁻¹, and nine tenths below 372, in a spectrum that reaches 844 and whose widest gap runs from 556 to 653. Half is carried by free paths of over 1.2 nm, in modes that hold 1.9% of the heat capacity. Half is carried by phonons that are faster than 1.5 km/s, and half by those that live longer than 0.87 ps. These medians follow whichever modes still carry the heat, so more scattering can raise them.", "By frequency, in steps of 50 cm⁻¹ from zero, the shares of the heat are 47, 17, 11, 6, 6, 1, 1, 3, 3 and 1%, with 5% above 500. By branch, counted from the lowest at each wavevector, the first 6 carry 11, 19, 11, 5, 1 and 1%, and the other 108 together 52%.", "These are the 8 modes with the largest shares of the heat on this mesh of 175 wavevectors, each with its number of equivalent wavevectors, its frequency, speed and lifetime, and their joint share: branch 3 at q = (1/5, 0, 0), ×2, 22 cm⁻¹, 3.2 km/s, 15 ps, 7.5%; branch 2 at q = (1/5, 0, 0), ×2, 16 cm⁻¹, 2.9 km/s, 18 ps, 7.3%; branch 1 at q = (0, 0, 1/5), ×2, 18 cm⁻¹, 2.4 km/s, 11 ps, 4.0%; branch 2 at q = (0, 1/7, 0), ×2, 18 cm⁻¹, 2.7 km/s, 10 ps, 3.8%; branch 1 at q = (1/5, 0, −1/5), ×2, 21 cm⁻¹, 2.4 km/s, 6.2 ps, 2.1%; branch 3 at q = (2/5, 0, 0), ×2, 32 cm⁻¹, 2.3 km/s, 6.2 ps, 1.3%; branch 2 at q = (1/5, 1/7, −1/5), ×4, 23 cm⁻¹, 2.1 km/s, 2.9 ps, 1.2%; branch 2 at q = (1/5, 1/7, 0), ×4, 23 cm⁻¹, 2.6 km/s, 1.7 ps, 1.1%. The modes nearest Γ also stand for the longer waves that the mesh misses, so their shares, and those of the lowest frequencies, depend on the mesh. The four-phonon rates are sampled at random, so the lifetime and share of a mode that is scattered mostly that way can be far off.", "It would be 38% higher without four-phonon scattering, the same with one isotope of each element, and the same by relaxation times, which treat every collision as resisting the flow. Tunnelling between modes gives 64% of it, or 0.47 W/(m K), which is left out of the shares of the heat above. Our own correction for the longest sound waves, which phono3py's mesh samples poorly, gives 5% of the conductivity. In grains of 100 nm, whose walls scatter every phonon, it is 0.70 W/(m K), or 96% as much. That includes 0.47 W/(m K) of tunnelling, which was calculated again with the walls' scattering added to the modes' widths. Of the heat in those grains, tunnelling aside, half is carried below 76 cm⁻¹ and nine tenths below 408, and the lowest three branches carry 35%. With tunnelling, the conductivity within such a grain is 0.56 W/(m K) along a, 0.72 along b and 0.84 along c. Tunnelling isn't calculated again for the mean values without four-phonon scattering and with one isotope of each element, but is held at 0.47 W/(m K).", "By the fitted force constants, the lowest optical mode at Γ is 32 cm⁻¹, moving the atoms mostly along b, with 31% of its kinetic energy on O (20% on O1), 29% on Se (23% on Se1), 25% on Cu and 14% on La; and the lowest mode of the waves that double the cell, at q = (1/2, 0, 0), is 22 cm⁻¹, moving the atoms mostly along b, with 41% of its kinetic energy on Se (40% on Se1), 31% on O (20% on O1) and 28% on Cu. Under 40 cm⁻¹ the fit can be off by tens of cm⁻¹, and can hide a weak instability. A mode can be low because its atoms are heavy, so these shares needn't show which atom is held most loosely.", "At 300 K its phonons are strongly damped. Heat then also shifts their frequencies, which is left out, and can change the value by a third or more.", "A separate calculation of its harmonic spectrum, by frozen waves, found no imaginary mode at its own wavevectors.", "The remaining notes are on the crystal's structure and ground state.", "Without a U, the gap in r²SCAN of a compound with moments on an open d shell can be several times too narrow."]}, "run_times": {"this_property": ["Drawing of randomly displaced supercells: 4 s on 4 vCPUs (AMD EPYC).", "r²SCAN single point, 74 runs (spin-polarised): from 43 s (114 atoms, 4 k-points) to 5.7 min (190 atoms, 12 k-points) on 16 vCPUs, summing to 1.9 h.", "PBEsol+U single point, 3 runs (38 atoms, spin-polarised): from 20 s (24 k-points) to 52 s (72 k-points) on 16 vCPUs (AMD EPYC), summing to 93 s.", "PBEsol+U search for the lowest filling of the orbitals (38 atoms, 6 k-points, spin-polarised, light settings): 42 s on 4 vCPUs (AMD EPYC).", "PBEsol+U relaxation (38 atoms, 24 k-points, spin-polarised, 7 steps): 61 s on 16 vCPUs (Intel Xeon).", "PBEsol+U single point with band energies, 2 runs (38 atoms, 72 k-points, spin-polarised): 69 s (bands at 39 k-points) and 2.0 min (bands at 82 k-points) on 16 vCPUs (AMD EPYC).", "PBEsol+U DFPT permittivity and Born charges with their ground state (38 atoms, 24 k-points, further k-points of its own for the field's response, spin-polarised): 3.9 min on 16 vCPUs (AMD EPYC).", "phono3py and FourPhonon, phonon Boltzmann transport with three-phonon scattering and randomly sampled four-phonon processes, after a fit of force constants to given forces (38 atoms, 175 three-phonon q-points): 19 min on 16 vCPUs (AMD EPYC).", "Together these used 38 vCPU-hours."]}}